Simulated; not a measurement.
{"material": "amorphous SrTiO₃", "defect": "Ba in place of Sr", "method": "These results are calculated by density functional theory, in the hybrid HSE06 unless a key names another functional. The film is modelled by 6 periodic cells, with no surface, which were chosen from 8 for a low energy and a wide gap. First the learned potential PET-MAD-S 1.6 quenched them from the melt at about 60 K/ps, with springs to keep hot anions from pairing. r²SCAN then aged each by keeping whichever of over 100 local disturbances lowered it, and r²SCAN+rVV10 relaxed it to zero stress. Plain r²SCAN then relaxed its atoms once more. Each site is a random Sr atom of a cell. The film only relaxes about the defect, and isn't melted or annealed with it, so an impurity that was there during growth may be bonded otherwise. Our plane-wave PAW DFT code relaxed each charge at fixed volume and spin, first in r²SCAN (500 eV) from distorted starts and from the neighbouring charges' structures, and then in HSE06 (450 eV) from the best of those, at Γ. Spin–orbit coupling and zero-point motion are left out. Charged cells have Kumagai and Oba's correction, and vertical levels that of Gake et al., both in our own code, with the film's dielectric constants from perturbation theory in r²SCAN, at Γ in one to three of its cells.", "known_error": "In our tests, mostly on vacancies, H and main-group guests in oxides and nitrides, a site's thermodynamic level in HSE06 moved by 0.05 eV in VASP at the same structures (root mean square), by 0.2 in a cell four times as large, and by 0.2 with 60% more starts, which moved a mean of six sites by 0.1. Most hardly moved, and a few by 1 eV or more. Those starts moved HSE06's vertical levels by 0.4 eV, and formation energies in both HSE06 and r²SCAN by 0.2, apart from two sites in Si₃N₄. Where we compared them, HSE06's gaps of such cells lay from about 1.5 eV under measured ones (SiO₂ and AlN) to about 1 over (Nb₂O₅), so whether a level near an edge is in a real film's gap isn't settled.", "check_against_measurements": "In HSE06, eleven vertical levels in amorphous oxides were 0.9 eV from measured absorption, photoemission and detrapping energies (root mean square), which misses our bar of 0.6, though an absorption also has the attraction that these leave out. The error in a change was 1.2 eV, against 2.1 for predicting none. HSE06's thermodynamic levels in two silicate glasses failed against redox potentials in melts: under 80% of pairs were in order, and changes were worse than predicting none. A melt compensates each charge and these cells don't, and the errors follow the defect's charge, by about 1 eV for each unit.", "definitions": "A level is the Fermi level at which two relaxed charges are equal in energy, whatever barrier lies between them. A vertical level keeps the atoms of its first charge, and has no attraction between electron and hole. Each method's edges are its own highest filled and lowest empty levels of the same cell with nothing added. They can be tail states, and they and the film's own traps can lie on the miscoordinated atoms that a fast quench leaves. U is the level at which a charge gains an electron less that at which it loses one. It is given only at sites where every carrier is on or beside the defect, and the spin on the Ba changes in both steps with no bond between anions made or broken, so its mean needn't be the difference of the mean levels. A carrier counts as spread if under about half of it lies in a sphere of 15 atoms' volume. So small a cell can't hold a shallow, hydrogen-like state. A state with no unpaired electron is spin-restricted. Each method has its own state of each charge, which is the lowest that it found, except that one with a spread carrier has to be 0.7 eV lower to count, and one with a carrier trapped elsewhere 0.5 eV. Charges that weren't tried can be lower, as the film itself can trap further carriers. A bond is any contact within 0.45 Å of the covalent radii's sum that no third atom bridges at over 80°. Formation energies have the Fermi level at the method's own valence edge, and exchange atoms with bcc Ba and fcc Sr. They leave out what the glass itself gained, where undoing the defect shows a gain. If the Ba held all the change, its formal valence would be the charge plus 2. An atom's spin or share is that in its Voronoi cell.", "charges_tried": ["+1", "0", "−1"], "site": "5 of 6", "place_angstrom": [0.46, 4.13, 4.95], "bonds_of_the_Sr_that_was_there_in_r2scan": "O at 2.44, O at 2.50, O at 2.52, O at 2.53, O at 2.56, O at 2.71, O at 2.85 Å", "the_host_cells_atoms_by_number_of_bonds_in_r2scan": {"O": {"3": 14, "4": 40, "5": 9}, "Sr": {"4": 1, "6": 6, "7": 7, "8": 6, "9": 1}, "Ti": {"4": 6, "5": 13, "6": 2}}, "structure_before_relaxing_made_from_the_r2scan_host": {"lattice_angstrom": [[11.443, -0.013, 0.258], [-0.013, 11.755, 0.072], [0.257, 0.072, 11.609]], "positions_angstrom": {"O1": [4.34, 10.7, 6.06], "O2": [10.45, 4.38, 7.24], "O3": [7.35, 6.31, 5.52], "O4": [7.65, 3.07, 11.07], "O5": [8.43, 11.63, 3.08], "O6": [7.94, 4.73, 8.48], "O7": [0.7, 8.06, 2.17], "O8": [5.87, 0.9, 9.44], "O9": [1.6, 5.86, 6.23], "O10": [5.64, 9.7, 1.68], "O11": [1.73, 10.76, 7.33], "O12": [8.86, 8.79, 3.14], "O13": [4.1, 3.38, 1.82], "O14": [6.1, 6.74, 1.42], "O15": [4.25, 10.27, 8.9], "O16": [2.01, 8.02, 4.52], "O17": [1.62, 9.99, 0.01], "O18": [11.07, 3.3, 2.22], "O19": [4.12, 8.38, 11.64], "O20": [3.61, 1.68, 7.8], "O21": [8.29, 1.1, 8.62], "O22": [6.29, 0.63, 0.4], "O23": [1.92, 2.21, 3.44], "O24": [10.92, 5.05, 10.88], "O25": [8.32, 4.06, 1.99], "O26": [9.1, 7.48, 9.55], "O27": [6.93, 8.7, 7.88], "O28": [6.78, 1.25, 5.83], "O29": [1.42, 7.29, 11.26], "O30": [10.83, 2.08, 9.35], "O31": [1.5, 4.2, 8.92], "O32": [3.28, 1.31, 10.6], "O33": [2.77, 9.96, 2.52], "O34": [6.41, 3.87, 4.33], "O35": [11.38, 11.18, 10.35], "O36": [10.83, 11.77, 7.63], "O37": [3.12, 6.99, 1.96], "O38": [9.72, 2.62, 4.62], "O39": [10.05, 9.52, 0.48], "O40": [3.29, 8.16, 7.22], "O41": [9.75, 6.94, 1.4], "O42": [9.05, 0.6, 10.99], "O43": [6.82, 9.38, 10.59], "O44": [9.16, 10.25, 9.05], "O45": [3.76, 3.14, 5.32], "O46": [4.75, 3.79, 9.49], "O47": [4.45, 5.95, 5.08], "O48": [1.23, 6.91, 8.7], "O49": [-0.01, 8.61, 6.85], "O50": [5.95, 3.65, 6.85], "O51": [1.03, 10.86, 4.77], "O52": [1.07, 2.55, 6.78], "O53": [9.89, 10.51, 5.44], "O54": [0.07, 0.87, 0.72], "O55": [2.14, 4.75, 11.5], "O56": [11.34, 10.33, 2.57], "O57": [6.95, 10.01, 5.02], "O58": [4.85, 1.55, 3.76], "O59": [4.7, 8.03, 3.62], "O60": [6.16, 5.99, 10.2], "O61": [2.41, 4.99, 3.53], "O62": [5.42, 6.05, 7.55], "O63": [10.15, 5.37, 3.9], "Sr64": [5.04, 10.84, 3.7], "Sr65": [5.62, 8.16, 5.9], "Sr66": [10.92, 0.76, 3.5], "Sr67": [7.92, 6.43, 3.09], "Sr68": [4.25, 5.22, 0.27], "Sr69": [1.53, 0.77, 8.87], "Sr70": [3.31, 4.34, 7.3], "Sr71": [9.17, 6.46, 7.28], "Sr72": [6.42, 2.5, 1.97], "Sr73": [8.48, 2.77, 6.85], "Sr74": [2.6, 0.95, 5.59], "Sr75": [4.97, 7.93, 9.34], "Sr76": [6.53, 11.28, 7.51], "Sr77": [7.78, 10.48, 0.9], "Sr78": [8.44, 5.74, 11.17], "Sr79": [11.22, 8.72, 9.87], "Sr80": [4.69, 10.92, 11.26], "Sr81": [1.95, 2.4, 0.84], "Sr82": [0.48, 5.67, 1.74], "Sr83": [10.16, 2.73, 11.69], "Ti84": [7.4, 1.41, 10.54], "Ti85": [1.54, 7.42, 6.98], "Ti86": [4.41, 1.97, 9.35], "Ti87": [3.33, 3.31, 3.5], "Ti88": [9.64, 3.79, 3.23], "Ti89": [9.81, 0.26, 9.21], "Ti90": [7.98, 8.91, 9.33], "Ti91": [11.54, 3.4, 8.27], "Ti92": [1.34, 9.54, 3.39], "Ti93": [11.37, 10.42, 6.56], "Ti94": [3.36, 10.01, 7.39], "Ti95": [6.2, 4.89, 8.77], "Ti96": [5.63, 2.43, 5.22], "Ti97": [8.51, 10.29, 4.24], "Ti98": [2.12, 8.31, 0.69], "Ti99": [4.94, 8.05, 1.75], "Ti100": [3.2, 6.8, 3.87], "Ti101": [0.03, 10.91, 0.3], "Ti102": [1.11, 5.52, 10.19], "Ti103": [10.31, 8.51, 1.99], "Ti104": [5.98, 5.17, 5.72], "Ba105": [0.46, 4.13, 4.95]}}, "gap_in_hse06_ev": 4.97, "gap_in_r2scan_ev": 3.64, "levels": [{"charges": "+1/0", "above_valence_edge_in_hse06_ev": 0.68, "below_conduction_edge_in_hse06_ev": 4.29, "above_valence_edge_in_r2scan_ev": 0.09, "notes_on_hse06": ["Here the spin changes on the atoms beside the Ba, and hardly on the Ba itself."]}, {"charges": "0/−1", "above_valence_edge_in_hse06_ev": 4.22, "below_conduction_edge_in_hse06_ev": 0.74, "above_valence_edge_in_r2scan_ev": 3.64, "notes_on_hse06": ["Here a carrier lies mainly on the film's atoms beyond the defect's first neighbours at charge −1, in a trap that the film has anyway or that the defect made."]}], "vertical_levels": [{"from_charge": "+1", "to_charge": "0", "above_valence_edge_in_hse06_ev": 2.54, "below_conduction_edge_in_hse06_ev": 2.43}], "states_in_hse06": [{"charge": "+1", "unpaired_electrons": 1, "carriers": "on or beside the defect", "lowest_of_the_charges_tried_at_fermi_levels": "below 0.68 eV", "formation_energy_in_r2scan_ev": 0.44, "correction_included_in_hse06_ev": 0.15, "bonds_of_the_added_Ba": "O at 2.59, O at 2.62, O at 2.62, O at 2.63, O at 2.65, O at 2.85, O at 2.96, O at 3.21 Å", "atoms_with_most_spin": [{"atom": "O61", "spin": 0.54, "from_the_added_atom_angstrom": 2.6, "bonds": "Ti at 2.02, Ti at 2.09, Ba at 2.65, Sr at 2.98 Å"}, {"atom": "O37", "spin": 0.42, "from_the_added_atom_angstrom": 4.4, "bonds": "Ti at 1.91, Ti at 2.33, Ti at 2.46, Sr at 2.55, Sr at 2.91 Å"}], "unpaired_electrons_tried_in_either_method": [1], "starts": {"HSE06": 3, "r²SCAN": 9}, "largest_force_ev_per_angstrom": 0.048, "relaxed_positions_of_atoms_that_moved_over_0.15_angstrom": {"O1": [4.56, 10.77, 6.21], "O3": [7.4, 6.41, 5.66], "O5": [8.23, 11.48, 3.2], "O7": [0.55, 8.02, 2.15], "O9": [1.98, 6.04, 6.0], "O10": [5.51, 9.87, 1.96], "O11": [1.84, 10.86, 7.19], "O14": [5.86, 6.98, 1.81], "O15": [4.03, 10.27, 9.09], "O16": [1.75, 8.13, 4.62], "O19": [3.99, 8.29, 11.9], "O23": [2.04, 2.15, 3.32], "O27": [6.74, 8.77, 8.08], "O28": [6.69, 1.28, 5.7], "O33": [2.62, 9.61, 2.32], "O34": [6.51, 4.04, 4.42], "O37": [2.94, 6.79, 2.31], "O43": [6.76, 9.31, 10.76], "O44": [8.93, 10.35, 9.05], "O47": [4.56, 6.02, 5.17], "O51": [1.14, 10.92, 4.66], "O53": [10.09, 10.55, 5.35], "O57": [7.22, 9.95, 5.29], "O58": [4.92, 1.78, 3.63], "O59": [4.37, 8.19, 3.92], "O60": [6.14, 5.98, 10.36], "O61": [2.58, 5.02, 3.49], "Sr64": [5.67, 11.25, 3.97], "Sr68": [4.2, 5.49, 0.52], "Sr69": [1.59, 0.65, 8.95], "Sr72": [6.38, 2.61, 1.76], "Sr75": [4.88, 7.95, 9.5], "Sr76": [6.78, 11.32, 7.51], "Sr82": [0.34, 5.66, 1.63], "Ti87": [3.49, 3.14, 3.39], "Ti90": [7.87, 8.93, 9.44], "Ti96": [5.67, 2.62, 5.23], "Ti97": [8.65, 10.18, 4.31], "Ti98": [1.95, 8.41, 0.73], "Ti99": [4.71, 8.29, 2.09], "Ti100": [3.08, 6.83, 4.22], "Ti104": [6.04, 5.29, 5.86]}}, {"charge": "0", "unpaired_electrons": 0, "lowest_of_the_charges_tried_at_fermi_levels": "above 0.68 eV and below 4.22 eV", "formation_energy_in_r2scan_ev": 0.53, "bonds_of_the_added_Ba": "O at 2.53, O at 2.61, O at 2.62, O at 2.65, O at 2.66, O at 2.87, O at 2.88, O at 3.17 Å", "unpaired_electrons_tried_in_either_method": [0], "starts": {"HSE06": 1, "r²SCAN": 9}, "largest_force_ev_per_angstrom": 0.011, "relaxed_positions_of_atoms_that_moved_over_0.15_angstrom": {"O61": [2.57, 4.99, 3.46]}}, {"charge": "−1", "unpaired_electrons": 1, "carriers": "some trapped elsewhere in the film", "lowest_of_the_charges_tried_at_fermi_levels": "above 4.22 eV", "formation_energy_in_r2scan_ev": 4.17, "correction_included_in_hse06_ev": 0.03, "bonds_of_the_added_Ba": "O at 2.56, O at 2.60, O at 2.62, O at 2.63, O at 2.64, O at 2.83, O at 2.90, O at 3.17 Å", "atoms_with_most_spin": [{"atom": "Ti100", "spin": 0.87, "from_the_added_atom_angstrom": 3.9, "bonds": "O at 1.91, O at 2.03, O at 2.03, O at 2.05, O at 2.12 Å"}], "unpaired_electrons_tried_in_either_method": [1], "starts": {"HSE06": 2, "r²SCAN": 12}, "largest_force_ev_per_angstrom": 0.027, "relaxed_positions_of_atoms_that_moved_over_0.15_angstrom": {"O16": [1.91, 8.16, 4.62], "O33": [2.74, 10.06, 2.63], "O61": [2.5, 4.91, 3.43]}}]}